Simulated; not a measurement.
{"formula": "BaHo2O4", "space_group": "Pnma", "property": "lattice thermal conductivity", "of": {"temperature_K": 600}, "method": {"name": "the phonons' Boltzmann equation with three-phonon, four-phonon and isotope scattering, and wave-like tunnelling between branches, on forces from r²SCAN", "program": "Our DFT code, phono3py 4.13 and FourPhonon 1.3, with our own scripts for the force constants", "known_error": "In our test of r²SCAN near 300 K on 7 crystals with such strongly damped phonons, it was typically a factor of 1.4 from the measured value, and mostly too low."}, "notes": ["The crystal is taken as perfectly ordered, and any mixing of its elements on one kind of site, as in a solid solution, would usually lower the conductivity, and greatly if their masses differ widely.", "The conductivity is a mean over directions, for the perfect lattice as it is at 0 K, whether or not that survives to this temperature.", "The force constants were fitted to the forces in 50 randomly displaced supercells, with Born charges found by perturbation theory in our DFT code with r²SCAN.", "The strongest bonds set the cubic forces' share, which says little of a loosely held atom.", "The carriers' medians are weighted by the heat that each mode carries, and that of the free path needn't be the product of the other two. These medians follow whichever modes still carry the heat, so more scattering can raise them.", "The carriers' speed along a direction is only its part that way, and the figures that name no direction are of the mean.", "Branches are counted from the lowest at each wavevector.", "The phonons' mesh has 195 wavevectors, and a listed mode's share of the heat is that of all its equivalent wavevectors together. The modes nearest Γ also stand for the longer waves that the mesh misses, so their shares, and those of the lowest frequencies, depend on the mesh.", "Tunnelling between branches is in the conductivity, and is left out of the shares of the heat and of the medians.", "The 4f levels of Ho, which scatter phonons and hold heat in a real crystal, are left out.", "An element's sites are numbered in the order in which the structure lists them.", "Wavevectors q are in the reciprocal axes of the conventional cell.", "Our tests of these vibrations against measurement had no crystal with a partly filled 4f shell in the core.", "The remaining notes are on the crystal's structure and ground state.", "Ho is calculated as trivalent, with its 4f electrons held in the core, so their moment and levels are left out. Its PAW file is pslibrary's, regenerated with an added f projector that was set by agreement with VASP.", "The gap in r²SCAN is usually too narrow, but the 4f levels that are left out, above all Pr's and Tb's, can really lie inside a wide gap, and make the real one narrower still."], "caution": "Some of these results are doubtful; see the notes after them.", "structure": {"cell": {"a": 10.371, "b": 3.432, "c": 12.053}, "sites": [["Ba", "4c", 0.2469, 0.25, 0.1492], ["Ho", "4c", 0.0736, 0.25, 0.3891], ["Ho", "4c", 0.0779, 0.25, 0.8913], ["O", "4c", 0.0701, 0.25, 0.5742], ["O", "4c", 0.2905, 0.25, 0.8423], ["O", "4c", 0.385, 0.25, 0.518], ["O", "4c", 0.4813, 0.25, 0.2828]], "relaxed_in": "r²SCAN", "starting_structure": "a calculated one from the Materials Project"}, "values": {"conductivity_W_per_m_K": 3.2, "conductivity_by_axis_W_per_m_K": {"a": 2.5, "b": 4.8, "c": 2.2}, "isotopically_pure_conductivity_W_per_m_K": 3.2, "conductivity_in_100_nm_grains_W_per_m_K": 2.5, "conductivity_by_axis_within_one_100_nm_grain_W_per_m_K": {"a": 1.9, "b": 4.0, "c": 1.8}, "frequency_below_which_heat_is_carried_in_100_nm_grains_cm-1": {"50%": 70, "90%": 146}, "percent_of_heat_by_the_lowest_three_branches_in_100_nm_grains": 38, "lattice_thermal_diffusivity_mm2_per_s": 1.2, "isochoric_heat_capacity_MJ_per_m3_K": 2.59, "heat_carriers": {"median_free_path_nm": 18, "median_speed_km_per_s": 2.5, "median_lifetime_ps": 6.4, "percent_of_heat_capacity_that_carries_half_the_heat": 0.93}, "heat_carriers_along_the_best_direction": {"median_speed_km_per_s": 2.0, "median_lifetime_ps": 3.2, "percent_of_heat_capacity_that_carries_half_the_heat": 1.6}, "heat_carriers_along_the_worst_direction": {"median_speed_km_per_s": 2.1, "median_lifetime_ps": 11, "percent_of_heat_capacity_that_carries_half_the_heat": 0.19}, "frequency_below_which_heat_is_carried_cm-1": {"50%": 57, "90%": 136}, "percent_of_heat_by_frequency_cm-1": {"0 to 40": 26, "40 to 60": 25, "60 to 80": 13, "80 to 100": 10, "100 to 120": 9, "120 to 140": 7, "140 to 160": 3, "160 to 180": 1, "over 180": 5}, "percent_of_heat_by_branch": {"1": 16, "2": 20, "3": 12, "4": 5, "5": 6, "6": 1, "7 to 84": 40}, "modes_that_carry_the_most_heat": [{"branch": 3, "at": "q = (0, 1/13, 0)", "equivalent_wavevectors": 2, "frequency_cm-1": 43, "speed_km_per_s": 5.6, "lifetime_ps": 21, "percent_of_heat": 4.3}, {"branch": 3, "at": "q = (1/5, 1/13, 0)", "equivalent_wavevectors": 4, "frequency_cm-1": 50, "speed_km_per_s": 5.0, "lifetime_ps": 10, "percent_of_heat": 2.9}, {"branch": 2, "at": "q = (1/5, 1/13, 1/3)", "equivalent_wavevectors": 8, "frequency_cm-1": 41, "speed_km_per_s": 2.9, "lifetime_ps": 14, "percent_of_heat": 2.7}, {"branch": 3, "at": "q = (1/5, 0, 0)", "equivalent_wavevectors": 2, "frequency_cm-1": 31, "speed_km_per_s": 4.8, "lifetime_ps": 19, "percent_of_heat": 2.3}, {"branch": 2, "at": "q = (1/5, 1/13, 0)", "equivalent_wavevectors": 4, "frequency_cm-1": 30, "speed_km_per_s": 3.0, "lifetime_ps": 23, "percent_of_heat": 2.2}, {"branch": 2, "at": "q = (0, 1/13, 1/3)", "equivalent_wavevectors": 4, "frequency_cm-1": 35, "speed_km_per_s": 2.8, "lifetime_ps": 21, "percent_of_heat": 2.1}, {"branch": 2, "at": "q = (0, 0, 1/3)", "equivalent_wavevectors": 2, "frequency_cm-1": 26, "speed_km_per_s": 2.7, "lifetime_ps": 30, "percent_of_heat": 2.0}, {"branch": 5, "at": "q = (0, 1/13, 1/3)", "equivalent_wavevectors": 4, "frequency_cm-1": 60, "speed_km_per_s": 4.3, "lifetime_ps": 7.7, "percent_of_heat": 1.9}], "heat_capacity_weighted_anharmonic_linewidth_percent_of_frequency": 4.9, "cubic_forces_at_classical_thermal_displacements_percent_of_harmonic": 22, "four_phonon_percent_of_heat_carrying_phonons_scattering": 9, "tunnelling_percent_of_conductivity": 17}, "ground_state": {"method": "r²SCAN", "program": "our DFT code", "energy_above_hull_meV_per_atom": 0, "magnetic_order_without_4f_moments": "none"}, "notes_on_the_results": {"notes": ["The conductivity would be 9% higher without four-phonon scattering, and unchanged in the relaxation-time approximation.", "Our own correction for the longest sound waves, which phono3py's mesh samples poorly, gives 12% of the conductivity.", "The grains' walls are taken to scatter every phonon. The conductivity in grains includes 0.53 W/(m K) of tunnelling, which was calculated again with the walls' scattering added to the modes' widths. The values by axis within one grain include tunnelling.", "Tunnelling isn't calculated again for the mean values without four-phonon scattering and with one isotope of each element, but is held at 0.53 W/(m K).", "By the fitted force constants, the lowest optical mode at Γ is 51 cm⁻¹, moving the atoms mostly along b, with 58% of its kinetic energy on Ho (56% on Ho1) and 36% on Ba; and the lowest mode of the waves that double the cell, at q = (0, 0, 1/2), is 36 cm⁻¹, moving the atoms mostly along b, with 60% of its kinetic energy on Ho (35% on Ho1 and 25% on Ho2) and 31% on Ba. Under 40 cm⁻¹ the fit can be off by tens of cm⁻¹, and can hide a weak instability. A mode can be low because its atoms are heavy, so these shares needn't show which atom is held most loosely.", "At 600 K its phonons are strongly damped. Heat then also shifts their frequencies, which is left out, and can change the value by a third or more.", "A separate calculation of its harmonic spectrum, by frozen waves, found no imaginary mode at its own wavevectors.", "The remaining notes are on the crystal's structure and ground state.", "Learned potentials relaxed some other structures of this formula and put them higher, and DFT didn't calculate them, so one may still be lower."]}, "run_times": {"this_property": ["Drawing of randomly displaced supercells: 2 s on 4 vCPUs (Intel Xeon).", "Our DFT code, r²SCAN single point, 54 runs: from 10 s (112 atoms, 2 k-points) to 32 s (140 atoms, 4 k-points) on 16 vCPUs (AMD EPYC), summing to 16 min.", "Our DFT code, r²SCAN DFPT permittivity and Born charges with their ground state (28 atoms, 24 k-points, 24-point k-mesh for the field's response in a reduced basis): 2.7 min on 16 vCPUs (AMD EPYC).", "phono3py and FourPhonon, phonon Boltzmann transport with three-phonon scattering and randomly sampled four-phonon processes, after a fit of force constants to given forces (28 atoms, 195 three-phonon q-points): 6.3 min on 16 vCPUs (AMD EPYC).", "Together these used 6.6 vCPU-hours."]}}